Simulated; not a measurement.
{"molecule": "MoCp2F", "what": "The cross section and rate for the ionisation of bis(cyclopentadienyl)fluoromolybdenum by electrons, with its polarisability, in the gas", "formula": "C10H10FMo", "ligands": {"Cp": "cyclopentadienyl"}, "about": "Each species is calculated as one molecule in vacuum, in its lowest form found. Molecules are chosen to fill series, and some have never been made.", "series": ["The ions of MoFX2, in the gas", "The ions of MoCp2X, in the gas", "The ions of MoCpₙF, in the gas", "The ions of MoCp₃₋ₙFₙ, in the gas", "The ions of MoCp2Fₙ, in the gas"], "method": {"structure": "The lowest form found of the neutral, a doublet, from starts that the learned potential OrbMol-v2 proposed. It was relaxed in ωB97X-D3(BJ), in PySCF.", "cross_section": "The binary-encounter-Bethe (BEB) model of Kim and Rudd (Phys. Rev. A 50, 3954), a formula with no fitted constant, on the binding and kinetic energies of Hartree–Fock orbitals from PySCF 2.15.1. Those are in def2-TZVP. The level with the largest share (83%) of the orbital that ωB97X-D3(BJ)'s ion lacks is moved to ωB97M-V's vertical ionisation energy, as is any that lies above that, and the others keep Hartree–Fock's energies, which are often too deep. The rates depend strongly on those levels, so they're rougher than the peak. It's the total over all the ions that a collision gives, but leaves out excitation followed by autoionisation. Orbitals of like energies are listed together. Atoms beyond Ne have that basis uncontracted, and SBKJC core potentials, after Huo and Kim (Chem. Phys. Lett. 319, 576). Ionisation from those cores is left out.", "on_G₀W₀'s_levels": "The same sum, on ωB97X-D3(BJ)'s orbitals in that basis, with their binding energies from PySCF's G₀W₀ (density-fitted, by analytic continuation), and with no level moved. Each estimates a band of the photoelectron spectrum, without spin–orbit coupling, though beyond about 20 eV a real band often breaks up into satellites. Levels that DFT puts deeper than 40 eV only keep DFT's energies, and are marked so. A level's make-up is Löwdin's, in the free atoms' orbitals. Each spin has levels of its own, which only roughly stand for the ion's multiplets.", "dipole_and_polarisability": "ωB97M-V without its VV10 term, in PySCF, with all electrons in x2c-TZVPPall and diffuse functions. The polarisability is the electronic part alone, from the dipole in small static fields."}, "checks_against_measurements": ["On 1 measured peak cross section of a transition metal's compound, BEB on Hartree–Fock's levels is off by 0.30 Å² (2.0%), but that is too few to judge. BEB on G₀W₀'s levels is off by 9.7%.", "The rates, and the cross sections away from the peak, aren't checked.", "On 23 measured first photoelectron bands of transition metals' compounds (mostly closed shells), G₀W₀ is off by a mean of 0.25 eV (2.6%) and at most 0.7 eV, which passes the limit of 5% that was set beforehand. Their deeper levels aren't checked.", "On 16 measured polarisabilities (of hydrides, halides, three metallocenes and OsO4), ωB97M-V is off by a mean of 0.31 Å³ (3.6%), which passes the limit of 6% that was set beforehand, as do its trends. It had no case like this one, so this counts as unchecked."], "doubts": ["Some of these results are doubtful; see the notes after them."], "vertical_ionisation_energy_eV": {"ωB97M-V": 6.24, "PBE0-D3(BJ)": 6.19, "r²SCAN-D4": 6.13, "B2GP-PLYP-D3(BJ)": 6.19}, "Hartree–Fock_orbitals_[binding_eV,kinetic_eV,electrons]": [[7.7, 47.3, 1], [8.0, 47.9, 1, "moved to the ionisation energy"], [8.4, 46.6, 1], [9.4, 30.0, 1], [9.4, 39.8, 2], [10.1, 31.6, 1], [10.1, 34.7, 2], [10.5, 33.2, 1], [10.5, 39.9, 1], [13.7, 33.6, 2], [14.1, 76.1, 1], [14.6, 37.2, 2], [14.6, 45.3, 4], [14.7, 52.4, 2], [14.8, 43.4, 2], [15.0, 64.4, 3], [15.5, 33.7, 7], [15.8, 39.5, 2], [15.8, 43.1, 1], [19.6, 26.6, 3], [19.8, 25.9, 1], [20.4, 36.1, 6], [20.8, 35.0, 2], [26.6, 41.4, 8], [32.2, 39.1, 4], [38.8, 105.4, 2], [49.1, 50.3, 2], [50.7, 49.5, 2], [51.5, 49.5, 2], [81.7, 32.8, 2], [306.1, 435.9, 20], [711.9, 1013.4, 2]], "BEB_cross_section_Å²": {"8 eV": 0.3, "10 eV": 1.03, "12 eV": 2.57, "15 eV": 4.87, "20 eV": 10.1, "30 eV": 18.2, "50 eV": 25.2, "70 eV": 26.9, "100 eV": 26.5, "200 eV": 21.4, "500 eV": 12.7, "1000 eV": 7.76}, "its_peak": {"eV": 78, "Å²": 27.0}, "BEB_rate_coefficient_for_Maxwellian_electrons_m³_per_s": {"kT = 2 eV": {"value": 1.5e-15, "with_the_methods'_highest_and_lowest_ionisation_energies": [1.5e-15, 1.5e-15]}, "kT = 3 eV": {"value": 8.2e-15, "with_the_methods'_highest_and_lowest_ionisation_energies": [8.2e-15, 8.3e-15]}, "kT = 5 eV": {"value": 4.2e-14, "with_the_methods'_highest_and_lowest_ionisation_energies": [4.2e-14, 4.2e-14]}, "kT = 10 eV": {"value": 1.9e-13, "with_the_methods'_highest_and_lowest_ionisation_energies": [1.9e-13, 1.9e-13]}}, "on_G₀W₀'s_levels": {"G₀W₀_levels_[binding_eV,kinetic_eV,electrons,make-up]": [[6.2, 46.0, 1, "78% Mo 4d"], [6.2, 55.1, 1, "60% Mo 4d, 28% C 2p"], [6.6, 46.7, 1, "80% Mo 4d"], [9.1, 31.8, 1, "92% C 2p"], [9.1, 49.3, 2, "62% C 2p, 21% F 2p"], [9.3, 34.5, 1, "82% C 2p"], [9.7, 35.3, 3, "78% C 2p"], [10.0, 35.9, 1, "71% C 2p, 26% Mo 4d"], [11.9, 77.4, 1, "90% F 2p"], [12.3, 66.0, 2, "64% F 2p, 22% C 2p"], [12.5, 76.8, 1, "85% F 2p"], [12.8, 35.2, 2, "82% C 2p"], [12.8, 74.5, 2, "74% F 2p"], [13.3, 37.6, 6, "76% C 2p"], [13.5, 37.7, 2, "76% C 2p"], [14.0, 28.8, 2, "84% C 2p"], [14.0, 35.1, 6, "68% C 2p, 24% H 1s"], [14.2, 34.0, 2, "68% C 2p, 27% H 1s"], [17.7, 26.9, 4, "54% C 2p, 29% H 1s"], [18.1, 37.0, 6, "49% C 2p, 25% C 2s"], [18.4, 35.8, 2, "47% C 2p, 25% C 2s"], [22.8, 42.2, 8, "54% C 2s, 29% C 2p"], [27.1, 39.8, 4, "61% C 2s, 24% C 2p"], [32.7, 106.8, 2, "92% F 2s"], [43.8, 50.2, 1, "98% Mo 4p", "DFT's"], [45.0, 49.7, 3, "96% Mo 4p", "DFT's"], [45.7, 49.5, 2, "96% Mo 4p", "DFT's"], [72.1, 33.1, 2, "95% Mo 4s", "DFT's"], [280.1, 435.4, 20, "99% C 1s", "DFT's"], [670.9, 1012.9, 2, "100% F 1s", "DFT's"]], "BEB_cross_section_Å²": {"8 eV": 0.729, "10 eV": 1.83, "12 eV": 3.61, "15 eV": 7.06, "20 eV": 13.6, "30 eV": 22.9, "50 eV": 30.4, "70 eV": 32.0, "100 eV": 31.1, "200 eV": 24.7, "500 eV": 14.6, "1000 eV": 8.84}, "its_peak": {"eV": 73, "Å²": 32.0}, "BEB_rate_coefficient_for_Maxwellian_electrons_m³_per_s": {"kT = 2 eV": 2.4e-15, "kT = 3 eV": 1.2e-14, "kT = 5 eV": 5.7e-14, "kT = 10 eV": 2.5e-13}, "agreement": "Its first level, at 6.19 eV, is 1% below ωB97M-V's vertical ionisation energy without its spin–orbit shift. Its peak is 18% above that on Hartree–Fock's levels, and its rate at kT = 3 eV is 48% above theirs."}, "in_ωB97M-V": {"dipole_moment_D": 3.09, "mean_polarisability_Å³": 20.4}, "atoms_in_ωB97X-D3(BJ)_Å": "Mo 0.000 0.000 0.000; C 1.332 0.509 -1.752; C 2.173 0.394 -0.600; C 1.810 1.433 0.295; C 0.748 2.171 -0.305; C 0.438 1.619 -1.572; H 1.390 -0.114 -2.641; H 2.967 -0.335 -0.449; H 2.230 1.607 1.285; H 0.194 2.971 0.184; H -0.286 1.998 -2.289; C -1.620 -1.336 -0.938; C -1.765 -1.425 0.468; C -0.590 -1.997 1.038; C 0.316 -2.266 -0.021; C -0.318 -1.862 -1.238; H -2.368 -0.996 -1.650; H -2.600 -1.024 1.040; H -0.403 -2.149 2.100; H 1.298 -2.726 0.076; H 0.100 -1.978 -2.236; F -0.920 0.951 1.444", "notes_on_the_results": {"doubts": ["In ωB97M-V, MoCp2F⁺ at the neutral's structure is a mixture of spins (⟨S²⟩ is 0.28, against 0.00 for a pure singlet), and no energy is corrected for that."]}, "run_times": ["ωB97X-D3(BJ) relaxations of a neutral species, with its vibrations, and its single points in four functionals and with spin–orbit coupling, and its ions at that structure, its Hartree–Fock orbitals and its dipole in small fields, in PySCF (22 atoms): 3,133 s on 16 vCPUs (AMD EPYC).", "ωB97X-D3(BJ) single points of a neutral and its cation, with the neutral's Hartree–Fock orbitals and G0W0 levels, in PySCF (22 atoms): 945 s on 16 vCPUs (Intel Xeon)."]}